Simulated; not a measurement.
{"formula": "La3Pt8Cu", "space_group": "R3m", "property": "orbital make-up of the electronic states", "method": {"name": "r²SCAN, with Löwdin's projections of the states", "program": "our DFT code", "known_error": "In our tests on 61 crystals, our DFT code and VASP agreed within 0.05 eV on a centre and 1 point on a share nine times in ten, but another choice of orbitals often changes a share by 10 to 60% of itself, and typically moves a centre by 0.1 eV, or by 0.3 for an early metal's d and 0.7 for a metal's p."}, "notes": ["Our DFT code projects the states on free atoms' orbitals, made orthogonal by Löwdin's method, and our own script averages over energy, so counts and shares are approximate.", "A shell's centre is the mean energy of the middle 80% of its filled states, over all its element's atoms, and its marks are the means around their 10% and 90% points. Its count includes its share of the bonds, so a formally empty shell has one too.", "Energies are from the Fermi level, and states are counted down to −12 eV, or −17 for La 5d. A shell may have gaps between its marks, so its centre is a mean and needn't be a level. Weight in a distant band can pull a mark far out, and the centre too.", "Densities of states are of both spins, and are converged to about 5%, except beside narrow peaks and in dips. Those at the Fermi level are averaged over about 0.1 eV, so beside a steep edge they take in its tail.", "The rest of the states lies in shells that aren't named, such as most elements' outer s, or in no orbital, as between the atoms. Most metals' empty p shells aren't projected on, so their neighbours' counts and shares take in part of that weight.", "The d shell of La is wide enough to take in part of the neighbours' states, so its weight in the filled states and at the Fermi level can be too high.", "The f shell of La is empty in the free atom, so its count is mixed in from other states, and its weight in the filled states and at the Fermi level depends much on the projection.", "These states are calculated without spin–orbit coupling, which would split Pt 5d."], "values": {"filled_shells": {"La 5d": {"electrons_per_atom": 2.2, "centre_eV": -3.36, "lower_mark_eV": -5.9, "upper_mark_eV": -0.6}, "La 4f": {"electrons_per_atom": 0.2, "centre_eV": -2.55, "lower_mark_eV": -4.9, "upper_mark_eV": -0.5}, "Pt 5d": {"electrons_per_atom": 8.9, "centre_eV": -3.4, "lower_mark_eV": -5.5, "upper_mark_eV": -1.4}, "Cu 3d": {"electrons_per_atom": 9.8, "centre_eV": -2.1, "lower_mark_eV": -3.3, "upper_mark_eV": -1.5}}, "states_at_the_fermi_level_per_eV_per_atom": 0.56, "mean_states_per_eV_per_atom_in_ranges_from_the_fermi_level": {"−1.5 to 0 eV": 0.64, "−0.3 to 0 eV": 0.46, "0 to 0.3 eV": 0.44, "0 to 1.5 eV": 0.46}, "shares_at_the_fermi_level_percent": {"Pt 5d": 49, "La 5d": 20, "La 4f": 3, "Cu 3d": 1, "the rest": 27}, "states_at_the_fermi_level_per_eV_per_atom_of_its_element": {"La 5d": 0.45, "La 4f": 0.06, "Pt 5d": 0.41, "Cu 3d": 0.078}}, "structure": {"cell": {"a": 5.461, "c": 26.795}, "sites": [["La", "3a", 0, 0, 0], ["La", "3a", 0, 0, 0.1303], ["La", "3a", 0, 0, 0.521], ["Pt", "3a", 0, 0, 0.3189], ["Pt", "3a", 0, 0, 0.8198], ["Pt", "9b", 0.1671, 0.8329, 0.4024], ["Pt", "9b", 0.1679, 0.8321, 0.9035], ["Cu", "3a", 0, 0, 0.6512]], "relaxed_in": "r²SCAN", "starting_structure": "a calculated one from the Alexandria database"}, "ground_state": {"method": "r²SCAN", "program": "our DFT code", "energy_above_hull_meV_per_atom": 37, "magnetic_order": "none"}, "notes_on_the_results": {"notes": ["Within 1.5 eV of the Fermi level the density of states, per eV and atom and averaged over about 0.1 eV, is highest (1.30) at the lower end of that range. Within 1.5 eV of the Fermi level it is lowest (0.27) at +0.35 eV."]}, "run_times": {"this_property": ["Our DFT code, r²SCAN single point with density of states (12 atoms, 8×8×8 k-mesh, 14×14×14 k-mesh for the density of states): 67 s on 16 vCPUs (AMD EPYC)."]}}